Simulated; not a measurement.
{"formula": "Ti3TeO8", "space_group": "P1", "property": "Seebeck coefficient against doping and temperature", "of": {"carriers": "electrons"}, "method": {"name": "Boltzmann equation at a constant relaxation time, on r²SCAN's bands with spin–orbit coupling", "program": "The DFT code and BoltzTraP2 26.3.1", "known_error": "In our only tests with gaps over 1 eV in r²SCAN, on three oxides and TiCoSb, whose gaps reach 2.2 eV, it fell short of all 14 measured coefficients, typically by a third."}, "notes": ["BoltzTraP2 interpolated the bands from 261 k-points that symmetry leaves distinct, and misses further points near the edges by about 1 meV.", "Each mass is that of one parabolic band with as many electrons and the same conductivity or Seebeck coefficient.", "The values without an axis are for grains of all orientations side by side. In so low a symmetry the axes are the conductivity's principal ones, which are found anew at each doping and temperature.", "While one sign of carrier conducts, the coefficient depends on how the relaxation time changes with energy, and not on its length. The second set of values has scattering in proportion to the density of states, which in doped crystals missed measurements by more, nearly always falling short, and sometimes had the wrong sign.", "Doping only moves the Fermi level in the static crystal's bands, which is crude at 10²¹ per cm³. Phonon drag and polarons are left out, and whether the crystal can be so doped or so heated isn't calculated.", "The remaining notes are on the crystal's structure and ground state.", "In a wide-gap oxide of Ti, V, Nb, Ta, Mo or W, the gap in r²SCAN is typically 0 to 15% below the measured edge of absorption, by our tests."], "caution": "Some of these results are doubtful; see the notes after them.", "structure": {"cell": {"a": 5.385, "b": 5.452, "c": 7.682, "alpha": 84.19, "beta": 85.38, "gamma": 76.59}, "sites": [["Ti", "1a", 0, 0, 0], ["Ti", "1a", 0.1795, 0.4974, 0.7524], ["Ti", "1a", 0.4777, 1.0038, 0.2561], ["Te", "1a", 0.7536, 0.4003, 0.4919], ["O", "1a", 0.0982, 0.1935, 0.8117], ["O", "1a", 0.0973, 0.678, 0.9435], ["O", "1a", 0.1498, 0.0395, 0.1947], ["O", "1a", 0.5214, 0.4858, 0.6837], ["O", "1a", 0.4903, 0.2165, 0.4125], ["O", "1a", 0.6211, 0.6725, 0.3305], ["O", "1a", 0.6591, 0.0794, 0.0567], ["O", "1a", 0.971, 0.624, 0.5826]], "relaxed_in": "r²SCAN", "starting_structure": "a calculated one from the Alexandria database"}, "values": {"net_doping_per_cm3": [1e+18, 1e+19, 1e+20, 1e+21], "seebeck_coefficient_microvolt_per_K": {"300 K": [-722, -524, -328, -142], "600 K": [-790, -592, -394, -198], "900 K": [-824, -626, -427, -229]}, "seebeck_coefficient_with_scattering_by_density_of_states_microvolt_per_K": {"300 K": [-656, -459, -266, -103], "600 K": [-755, -556, -359, -171], "900 K": [-804, -605, -408, -214]}, "seebeck_coefficient_by_axis_microvolt_per_K": {"best conducting": {"300 K": [-725, -527, -331, -151], "600 K": [-800, -601, -403, -207], "900 K": [-831, -633, -434, -236]}, "second": {"300 K": [-716, -518, -320, -127], "600 K": [-772, -573, -375, -178], "900 K": [-810, -611, -413, -219]}, "third": {"300 K": [-725, -527, -330, -140], "600 K": [-793, -595, -397, -198], "900 K": [-824, -625, -427, -225]}}, "conductivity_over_relaxation_time_1e18_per_ohm_m_s": {"300 K": [0.006, 0.06, 0.59, 5.3], "600 K": [0.0044, 0.044, 0.44, 4.0], "900 K": [0.0035, 0.035, 0.35, 3.3]}, "conductivity_over_relaxation_time_by_axis_1e18_per_ohm_m_s": {"best conducting": {"300 K": [0.0087, 0.087, 0.86, 7.9], "600 K": [0.0068, 0.068, 0.67, 6.4], "900 K": [0.0056, 0.056, 0.56, 5.3]}, "second": {"300 K": [0.0057, 0.057, 0.56, 4.7], "600 K": [0.0037, 0.037, 0.37, 3.3], "900 K": [0.0027, 0.027, 0.27, 2.5]}, "third": {"300 K": [0.0036, 0.036, 0.36, 3.2], "600 K": [0.0027, 0.027, 0.27, 2.5], "900 K": [0.0022, 0.022, 0.22, 2.0]}}, "fermi_level_above_the_conduction_band_bottom_eV": {"300 K": [-0.15, -0.09, -0.03, 0.04], "600 K": [-0.37, -0.25, -0.13, 0.0], "900 K": [-0.6, -0.42, -0.24, -0.05]}, "conductivity_mass_in_electron_masses": {"300 K": [4.7, 4.7, 4.7, 5.3], "600 K": [6.4, 6.4, 6.4, 7.0], "900 K": [8.1, 8.1, 8.1, 8.6]}, "seebeck_mass_in_electron_masses": {"300 K": [5.9, 5.9, 5.9, 5.6], "600 K": [5.0, 5.0, 5.0, 4.7], "900 K": [4.3, 4.3, 4.3, 4.1]}, "highest_power_factor_over_relaxation_time_1e10_W_per_m_K2_s": {"300 K": 11, "600 K": 16, "900 K": 17}, "doping_at_that_power_factor_per_cm3": {"300 K": 7e+20, "600 K": 1e+21, "900 K": 1e+21}, "seebeck_coefficient_at_that_power_factor_microvolt_per_K": {"300 K": -171, "600 K": -198, "900 K": -229}, "gap_of_these_bands_eV": 3.68}, "ground_state": {"method": "r²SCAN", "program": "dft", "energy_above_hull_meV_per_atom": 137, "magnetic_order": "none"}, "notes_on_the_results": {"notes": ["The bands have a gap of 3.68 eV, against a gap of 3.69 eV without spin–orbit coupling.", "Within 0.3 eV of their bottom, the conduction bands have minima at a point near k = (0.14, 0.1, −0.46) (2 valleys), at a point near k = (0.24, 0, −0.23) (2 valleys, in one spin–orbit branch, 0.13 eV higher) and at the zone-boundary point k = (0, 0, 0.5) (one valley, in one spin–orbit branch, 0.18 eV higher). Here k is in the reciprocal axes of the conventional cell. Valleys with a barrier of under 15 meV between them count as one. Where the coupling parts the spins, a valley that is named for a point may lie beside it.", "The highest power factor is sought among the dopings of 10¹⁷ to 10²¹ per cm³ that give the coefficient the carriers' own sign, and leave the Fermi level within 0.5 eV of the gap. At 600 and 900 K it is still rising at one of those limits."]}, "run_times": {"this_property": ["r²SCAN+SOC single point with band energies, 2 runs (12 atoms, 60 k-points): 51 s (bands at 99 k-points) and 94 s (bands at 202 k-points) on 16 vCPUs (Intel Xeon).", "BoltzTraP2, band interpolation and Boltzmann transport (12 atoms, 26 bands, 261 irreducible k-points): 10 s on 4 vCPUs (AMD EPYC).", "BoltzTraP2, band interpolation and search for valleys (12 atoms, 26 bands, 261 irreducible k-points): 2 s on 4 vCPUs (AMD EPYC).", "Together these used 39 vCPU-minutes."]}}